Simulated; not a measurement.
{"material": "amorphous Co₆₀Hf₁₉Nb₁₆Si₅", "nominal_atomic_percent": {"Co": 60.0, "Hf": 19.0, "Nb": 16.0, "Si": 5.0}, "how_its_cells_were_made": "The learned potential PET-OMat-S 1.0 cooled 4 melts of about 100 atoms (starting temperature 2200 to 2500 K) at 25 to 28 K/ps, with its pressure corrected to DFT's, to 45% of their starting temperature, and then to 300 K in a few ps. VASP, in r²SCAN at one k-point, with collinear spin from a ferromagnetic start, then relaxed each glass's atoms and volume at 0 K. So fast a quench leaves more disorder than a real glass has, and the composition may really crystallise or unmix.", "cell": "Number 4 of 4. One cell's values scatter about the glass's.", "atoms_in_the_cell": {"Co": 60, "Hf": 19, "Nb": 16, "Si": 5}, "structure": {"method": "A learned potential's quench, relaxed in r²SCAN by VASP.", "cubic_cell_side_angstrom": 11.134, "positions_angstrom": {"Co": [[8.68, 8.25, 0.23], [9.26, 9.06, 6.22], [7.65, 10.63, 11.13], [9.21, 3.94, 5.41], [7.38, 4.55, 0.37], [11.09, 9.44, 7.88], [1.96, 9.91, 6.57], [8.73, 0.11, 4.27], [4.51, 4.9, 1.23], [2.92, 7.75, 6.07], [2.36, 3.3, 9.34], [1.99, 3.44, 6.86], [4.93, 5.34, 3.64], [5.87, 9.47, 8.23], [2.07, 8.31, 8.24], [8.96, 7.32, 2.82], [4.28, 2.38, 6.04], [6.15, 5.2, 8.32], [7.26, 0.26, 8.49], [3.2, 3.69, 2.9], [4.31, 7.47, 0.65], [1.06, 11.01, 1.23], [6.57, 6.78, 4.58], [5.6, 6.07, 10.45], [7.24, 2.18, 0.38], [9.7, 3.4, 11.01], [8.76, 3.3, 2.04], [4.17, 1.34, 3.44], [2.53, 6.35, 4.3], [6.4, 2.62, 8.04], [4.65, 6.25, 6.0], [10.13, 9.17, 4.02], [10.7, 5.19, 6.84], [0.28, 0.43, 3.35], [4.01, 2.05, 8.32], [8.45, 4.88, 7.45], [3.24, 5.38, 10.28], [7.7, 4.92, 3.55], [4.79, 10.19, 3.73], [4.12, 4.36, 7.62], [10.52, 0.5, 8.3], [6.17, 9.09, 1.79], [3.92, 9.42, 10.09], [3.06, 1.12, 10.44], [2.72, 3.4, 0.5], [0.25, 6.95, 3.36], [7.39, 10.3, 6.48], [7.8, 2.43, 4.1], [9.67, 7.15, 7.69], [3.49, 0.17, 5.59], [10.04, 4.91, 3.3], [2.35, 1.53, 1.96], [10.14, 10.41, 10.8], [3.59, 10.61, 8.16], [10.18, 5.37, 9.28], [5.4, 0.53, 7.24], [4.55, 1.98, 1.16], [8.51, 9.73, 2.01], [2.07, 8.6, 1.15], [11.05, 2.31, 6.24]], "Hf": [[2.08, 6.05, 1.62], [7.05, 7.39, 7.02], [2.0, 9.64, 3.8], [5.16, 3.5, 10.24], [9.57, 0.88, 1.67], [8.5, 1.81, 6.73], [8.69, 9.4, 8.86], [1.46, 10.12, 10.0], [6.58, 0.48, 2.21], [7.3, 9.06, 4.17], [10.96, 7.6, 9.95], [0.44, 7.7, 5.87], [4.41, 7.26, 8.44], [1.75, 5.72, 8.07], [6.71, 6.55, 1.72], [6.44, 4.23, 5.71], [9.79, 5.76, 1.01], [3.83, 10.37, 1.31], [0.49, 3.27, 2.03]], "Nb": [[4.83, 9.2, 5.94], [0.58, 1.72, 10.65], [5.51, 0.47, 10.12], [10.95, 10.99, 5.71], [9.02, 6.41, 5.1], [0.73, 4.58, 4.82], [8.86, 1.3, 9.84], [6.2, 8.64, 10.51], [6.14, 0.93, 5.02], [1.73, 1.13, 7.82], [8.03, 6.43, 9.79], [10.83, 3.24, 8.47], [6.06, 3.4, 2.52], [4.33, 7.78, 3.2], [10.87, 8.89, 1.64], [1.94, 1.89, 4.6]], "Si": [[0.78, 4.61, 10.65], [10.11, 2.23, 4.11], [2.51, 7.52, 10.35], [3.44, 4.38, 5.22], [8.02, 3.76, 9.39]]}}, "density": {"method": "The volume that VASP's r²SCAN gave after the learned potential's quench.", "known_error": "Against 31 measured amorphous metals it was 3% high on average, and its root-mean-square error in a change was 9%.", "g_per_cm3": 10.3}}